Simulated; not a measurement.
{"formula": "KMgMoF6", "space_group": "Imma", "property": "relaxed structure and formation energy", "method": {"name": "r²SCAN+U (U = 2.7 eV on Mo)", "program": "dft", "known_error": "On oxides and halides with a U in our tests, it missed measured formation enthalpies by 0.03 eV per atom and volumes by 1% on average. Its competing phases and elements may have used any of our builds. Put on one zero, their energies agreed within 0.13 meV per atom in nine of ten, but about one magnetic run in fifty ended in another state."}, "notes": ["The hull is built from a list of measured and predicted phases of these elements, in the same method. Most of those were relaxed by a learned potential and then loosely by DFT, which in a few left the potential's cell as it was.", "The energies of the metals with a U, and of O₂, F₂ and Cl₂, each have a shift that is fitted to measured formation enthalpies.", "In our tests on fluorides of Cr and Co, the method favoured the metal's higher valence by about 0.2 eV per metal atom, which bears on the energy above the hull.", "A label such as F1 counts that element's sites, in the structure's order.", "The formation energy is relative to bcc K, hcp Mg, Mo's fitted energy and F₂'s fitted energy.", "Our list of phases has no other structure of this formula, so none was compared.", "The gap in r²SCAN+U may be too narrow, but a U on Mo or W can also open a gap in a crystal that is really a metal.", "r²SCAN+U can choose the wrong magnetic order, or give one to a crystal that really has none."], "caution": "Some of these results are doubtful; see the notes after them.", "structure": {"cell": {"a": 7.317, "b": 7.555, "c": 10.576}, "sites": [["K", "4e", 0, 0.25, 0.545], ["Mg", "4c", 0.25, 0.25, 0.25], ["Mo", "4a", 0, 0, 0], ["F", "4e", 0, 0.25, 0.2962], ["F", "4e", 0, 0.25, 0.917], ["F", "16j", 0.2152, 0.0657, 0.1159]], "relaxed_in": "r²SCAN+U (U = 2.7 eV on Mo)", "before_relaxation": {"source": "a calculated one from the Alexandria database", "space_group": "Imma", "cell": {"a": 7.435, "b": 7.711, "c": 10.747}, "sites": [["K", "4e", 0, 0.25, 0.5471], ["Mg", "4c", 0.25, 0.25, 0.25], ["Mo", "4a", 0, 0, 0], ["F", "4e", 0, 0.25, 0.298], ["F", "4e", 0, 0.25, 0.9178], ["F", "16j", 0.2143, 0.0657, 0.117]]}}, "values": {"formation_energy_eV_per_atom": -3.205, "energy_above_hull_meV_per_atom": 31, "band_gap_eV": 3.97, "gap_is_direct": false, "least_direct_gap_eV": 4.01, "density_g_per_cm3": 3.11, "volume_Å3_per_atom": 16.24, "magnetic_order": "ferromagnetic", "kind_of_order_is_decided_in_this_method": false, "net_moment_μB_per_formula_unit": 3.0, "dimensions_of_bonding": 3, "is_polar": false, "nearest_neighbours_Å": {"Mg–F": 1.89, "Mo–F": 2.06, "K–F": 2.63}, "neighbours": {"K": "9 F (1 at 2.63, 4 at 3.03 and 4 at 3.25 Å) [2 more F at 3.68 Å]", "Mg": "6 F (2 at 1.89 and 4 at 2.00 Å) [MgF₆ octahedron, angles 87 to 93°]", "Mo": "6 F (4 at 2.06 and 2 at 2.08 Å) [MoF₆ octahedron, angles 80 to 100°]", "F1": "2 Mg at 1.89 Å (150° apart) and 1 K at 2.63 Å", "F2": "2 Mo at 2.08 Å (130° apart)", "F3": "1 Mg at 2.00 Å, 1 Mo at 2.06 Å and 2 K at 3.03 and 3.25 Å"}, "shortest_distances_of_other_pairs_Å": {"K–Mg": 3.62, "Mg–Mg": 3.66, "Mg–Mo": 3.73, "Mo–Mo": 3.78, "K–K": 3.9}, "lowest_mixture_of_other_formulas": [{"formula": "KMgF3", "space_group": "Pm-3m", "share_of_atoms": 0.556, "formation_energy_eV_per_atom": -3.59, "structure_is_from": "the Materials Project"}, {"formula": "MoF3", "space_group": "R-3c", "share_of_atoms": 0.444, "formation_energy_eV_per_atom": -2.795, "structure_is_from": "the Materials Project"}], "energy_above_that_mixture_meV_per_atom": 31}, "notes_on_the_results": {"notes": ["DFT reaches this structure both by itself and after a learned potential has taken the relaxation's first steps. No distortion of lower symmetry was looked for, except any that an order of spins or orbitals brings, so the crystal may be unstable against one.", "The lowest orders that were compared lie within 1 meV per magnetic atom of each other, so in this method the crystal would order only below about 10 K, if at all, unless other pairs of spins couple more strongly.", "Through its 6 F, Mg shares corners with 2 Mg (Mg–F–Mg 150°) and 4 Mo. Through its 6 F, Mo shares corners with 4 Mg and 2 Mo (Mo–F–Mo 130°). That count leaves out K.", "The magnetic order is undecided, since the lowest states are too close to rank with confidence.", "The gap depends on the order: in r²SCAN+U and on the same k-points, another state, with opposed spins and no net moment, has a gap that is 0.33 eV wider.", "Occupations of the d shells' natural orbitals, out of 1 for each spin, with U = 2.7 eV on Mo: Mo, majority 0.98 × 3, 0.24, 0.22 and minority 0.21, 0.19, 0.09 × 2, 0.08.", "The band gap is indirect, from the zone-boundary point k = (0, 0, 1) to Γ. Both edges of the gap belong to the majority spin. The least direct gap within one spin lies at Γ. Here k is in the reciprocal axes of the conventional cell."]}, "run_times": {"relaxation_and_ground_state": ["The learned potential PET-MAD, first guess at the structure, which DFT may not use (18 atoms): 12 s on 4 vCPUs (AMD EPYC).", "r²SCAN+U single point, 9 runs: from 16 s (18 atoms, 45 k-points, spin-polarised) to 43 s (36 atoms, 16 k-points, spin-polarised, light settings) on 4 vCPUs (Intel Xeon), summing to 3.6 min.", "r²SCAN+U single point, 7 runs (spin-polarised): from 11 s (36 atoms, 16 k-points, light settings) to 53 s (36 atoms, 64 k-points) on 16 vCPUs, summing to 2.1 min.", "r²SCAN+U relaxation, 2 runs (18 atoms, spin-polarised): 12 s (3×3×3 k-mesh, 5 steps) and 14 s (45 k-points, 6 steps) on 16 vCPUs (Intel Xeon).", "r²SCAN+U single point with band energies, 2 runs (18 atoms, 128 k-points, spin-polarised): 11 s (bands at 8 k-points) and 26 s (bands at 54 k-points) on 16 vCPUs (Intel Xeon).", "Together these used 67 vCPU-minutes."]}}